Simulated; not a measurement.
{"formula": "LaYMg17", "space_group": "R3m", "property": "Bader charges", "method": {"name": "r²SCAN, with Bader's analysis of the density", "program": "our DFT code", "known_error": "In our tests on over 100 crystals, our DFT code's and VASP's mean charges of an element differed by 0.01 e in the median, and by about 0.3 e at most, in perchlorates, where our DFT code's match a calculation with all the electrons."}, "notes": ["A Bader charge is not an oxidation state: in a salt it's usually smaller, and in an alloy it also counts how the atoms share the space.", "Our own script averages the atoms' charges, and gives any maximum of the density on a bond between two like atoms of a non-metal or metalloid to those atoms.", "Electrons between the atoms, as in an electride, count as an atom's unless the density has a maximum there."], "caution": "Some of these results are doubtful; see the notes after them.", "values": {"mean_charges_e": {"La": 1.12, "Y": 1.32, "Mg": null}, "mean_basin_volumes_Å3": {"La": 30.6, "Y": 24.4, "Mg": 16.4}, "electrons_outside_the_atoms_per_formula_unit": null}, "structure": {"cell": {"a": 10.257, "c": 15.218}, "sites": [["La", "3a", 0, 0, 0.0009], ["Y", "3a", 0, 0, 0.339], ["Mg", "3a", 0, 0, 0.5683], ["Mg", "3a", 0, 0, 0.7662], ["Mg", "9b", 0.1661, 0.8339, 0.1532], ["Mg", "9b", 0.1681, 0.8319, 0.5026], ["Mg", "9b", 0.1727, 0.8273, 0.8491], ["Mg", "18c", 0.0331, 0.3644, 0.335]], "relaxed_in": "r²SCAN", "starting_structure": "a calculated one from the Alexandria database"}, "ground_state": {"method": "r²SCAN", "program": "our DFT code", "energy_above_hull_meV_per_atom": 9, "magnetic_order": "none"}, "notes_on_the_results": {"notes": ["The density has maxima away from the nuclei, whose 13.00 electrons per formula unit belong to no atom.", "Some are so faint that a small change of the density could remove them. Mg has +0.62 e with them and about −0.14 without, so its charge is not settled.", "The basins leave out 28% of the cell, where the density is under 0.001 electrons per bohr³ or belongs to no atom."]}, "run_times": {"this_property": ["Our DFT code, r²SCAN single point with Bader charges (19 atoms, 200 k-points): 43 s on 16 vCPUs (AMD EPYC)."]}}